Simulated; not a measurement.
{"formula": "Rb2Al2As2O7", "space_group": "P-3m1", "property": "spin–orbit splittings at the band edges", "method": {"name": "r²SCAN with spin–orbit coupling", "program": "dft", "known_error": "In our tests on 11 semiconductors with no atom heavier than tellurium, r²SCAN's split-off energies were typically 5% under the measured ones (in Carrier and Wei, arXiv:cond-mat/0403409), while its gaps are usually too narrow, and its spin splittings have had only one test against measurement (Sakano et al., arXiv:1205.3005)."}, "notes": ["The bands, and so the gap, were made self-consistent with spin–orbit coupling, with no atom moved.", "The crystal has an inversion, which with time reversal keeps every level twofold, so no band's spins are split.", "Coordinates of k are in the reciprocal axes of the conventional cell.", "The remaining notes are on the crystal's structure and ground state.", "The gap in r²SCAN is typically 20 to 30% too narrow, by our tests."], "values": {"r²SCAN_gap_without_the_coupling_eV": 4.81, "r²SCAN_gap_with_the_coupling_eV": 4.81, "valence_top_at": "near k = (0.25, 0.25, 0)", "conduction_bottom_at": "K", "valence_spin_splitting_meV": 0, "valence_spin_splitting_coefficient_α_eV_Å": 0, "conduction_spin_splitting_meV": 0, "conduction_spin_splitting_coefficient_α_eV_Å": 0}, "structure": {"cell": {"a": 5.495, "c": 8.566}, "sites": [["Rb", "2d", "1/3", "2/3", 0.4065], ["Al", "2c", 0, 0, 0.1975], ["As", "2d", "1/3", "2/3", 0.8294], ["O", "1a", 0, 0, 0], ["O", "6i", 0.1727, 0.8273, 0.7222]], "relaxed_in": "r²SCAN", "starting_structure": "a calculated one, made by putting other elements into a structure from the Materials Project or the Crystallography Open Database and relaxing it with the learned potential PET-OMat"}, "ground_state": {"method": "r²SCAN", "program": "dft", "energy_above_hull_meV_per_atom": 0, "magnetic_order": "none"}, "notes_on_the_results": {"notes": ["Without the coupling, neither edge is a threefold level that lies clear of the other bands, so no split-off energy is given."]}, "run_times": {"this_property": ["r²SCAN+SOC single point with band energies (13 atoms, 75 k-points, with a search for the band edges over many further k-points): 9 s on 16 vCPUs (AMD EPYC)."]}}